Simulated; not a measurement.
{"formula": "BiTi8O7", "space_group": "Cmmm", "property": "core-level shift in X-ray photoemission", "of": {"line": "Bi 4f", "reference": "bismuth, in space group 166"}, "method": {"name": "r²SCAN without spin–orbit coupling, with a core electron lifted to the Fermi level on one atom in a supercell of 48 atoms, and the valence electrons relaxed (ΔSCF). Our own script subtracts the reference crystal's result", "program": "VASP 6.6.1", "known_error": "Our only tests on magnets were ten lines of Fe, Co, Ni, NiO, Co₃Sn₂S₂, CuBi₂O₄ and VN (to which r²SCAN gives moments), of which divalent Cu's lay 1.5 eV below the measured one, and the others from 0.7 below to 0.4 above, while in ionic oxides without moments most lines were about 1 eV too high."}, "notes": ["A positive shift is a higher binding energy than the reference's. The initial-state part is from the level's depth in the ground state, and the screening part is positive where the hole is screened less well than in the reference. Satellites, vibrations and surfaces are left out.", "The level's depth is from the crystal's own cell, and the screening part from two runs of the supercell with the same settings, with the hole and without. There the hole's atom is a species of its own, and the others may have softer PAW files.", "The reference was calculated at its measured structure.", "The remaining notes are on the crystal's structure and ground state.", "Without a U, r²SCAN can turn an insulating oxide or halide with moments into a metal."], "caution": "Some of these results are doubtful; see the notes after them.", "values": {"binding_energy_from_the_fermi_level_eV": 157.31, "binding_energy_shift_eV": 0.31, "initial_state_part_eV": 0.47, "screening_part_eV": -0.16, "counted_from": "the Fermi level", "reference_counted_from": "the Fermi level"}, "structure": {"cell": {"a": 7.791, "b": 16.872, "c": 3.02}, "sites": [["Bi", "2a", 0, 0, 0], ["Ti", "4h", 0.328, 0, 0.5], ["Ti", "4j", 0, 0.2957, 0.5], ["Ti", "8p", 0.1841, 0.1713, 0], ["O", "2b", 0.5, 0, 0], ["O", "4j", 0, 0.1778, 0.5], ["O", "8q", 0.1777, 0.3795, 0.5]], "relaxed_in": "r²SCAN", "starting_structure": "a calculated one from the Materials Project"}, "ground_state": {"method": "r²SCAN", "program": "our DFT code", "energy_above_hull_meV_per_atom": 29, "magnetic_order": "ferromagnetic", "kind_of_order_is_decided_in_this_method": false}, "notes_on_the_results": {"notes": ["The spins were started in the crystal's ferromagnetic order. The reference, bismuth, is calculated with no moments allowed, so any shift includes what the moments themselves do.", "A magnetic oxide or halide that has no gap here may be a false metal, whose orbitals can rearrange throughout the supercell once the hole lowers the symmetry, and so make the hole too cheap. A cell of 16 atoms gives the same cost within 0.1 eV, which shows no sign of such a rearrangement. It doesn't tell whether the real crystal has a gap.", "In the supercell of the reference, bismuth, the hole raises the Fermi level by 0.3 eV, so these energies may all be too low by up to that much.", "The remaining notes are on the crystal's structure and ground state.", "The magnetic order is undecided, since the lowest states are too close to rank with confidence. DFT often gives a metal weak moments that the real one lacks, so this one's may not be real."]}, "run_times": {"this_property": ["VASP, r²SCAN ground state with its core levels, 2 runs: 60 s (2 atoms, 15×15×15 k-mesh) and 19 min (16 atoms, 432 k-points, spin-polarised) on 16 vCPUs (AMD EPYC).", "VASP, r²SCAN ΔSCF core-level binding energy from a ground state and a core-hole run, 3 runs: from 1.9 min (16 atoms, 112 k-points, spin-polarised) to 24 min (48 atoms, 48 k-points, spin-polarised) on 16 vCPUs (AMD EPYC), summing to 30 min.", "Together these used 13 vCPU-hours.", "Its runs, timed or not, include those on its reference."]}}